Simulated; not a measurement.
{"series": "A molecule breaks one of a surface atom's bonds (the etchant: F₂; the proton's relay: none; the surface: Si(100)-(2×1), with one H on each dimer atom; the site: 1; the atom's end groups: H; the atom's bonds to the solid: 3; the kind of bond: one to the solid)", "what_changes": "the atom's replaced neighbours, and where an atom has unlike bonds the one that breaks", "about": "These values are gathered from the members' own records, and the series may have further members that aren't given here. A pair of members is compared in the methods that have both. The methods disagree on it if two put it in opposite orders, each by more than any stated margin, and it's otherwise too close to tell if one is within that margin. Signs are counted likewise. A percentage is null where the mean size is within the margin. Agreement between methods doesn't show that they're right.", "quantities": [{"quantity": "the reaction energy, in eV", "methods_and_checks": ["Plane-wave PAW DFT on slabs in the DFT code, with no zero-point terms. A learned potential proposed the structures, r²SCAN+rVV10 converged them, and any other method is a single point on those. Where 17 saddles from the same search were set against experiments, mostly for small molecules on silicon and metals, r²SCAN+rVV10's energy from the gas was off by 0.38 eV on average (70% of their mean size), and too low in 16. Against seven measured activation energies of eliminations from silanes, halodisilanes and germanes in the gas, r²SCAN+rVV10 with zero-point terms was off by 0.18 eV on average (8%), and missed our mark on the changes between like reactions (0.28 eV off, or about 100% of their mean size). On those molecules ωB97M-V (7%) and CCSD(T) (5%) met our marks. The highest step of one atom's removal didn't predict the measured activation energies of eight whole etches of Si and SiO₂, and missed our mark. Three of those, all by halogens or their atoms, had a stage for which no path to a stable product was found, and the other five were off by 0.8 eV on average (about 80%). RPBE has no dispersion term, so can put a state that dispersion binds, as it does a large adsorbed molecule, far too high. The methods' agreement is therefore also counted without it."], "members": [{"member": "1 Ge, bond to *Ge (a back bond)", "note": "Its own record lists a doubt. A search for the etchant's first reaction there has a record of its own.", "r²SCAN+rVV10": -6.23, "HSE06-D3(BJ)": -6.0, "rev-vdW-DF2": -5.93, "RPBE": -5.38, "ωB97M-V": -6.31}, {"member": "1 Ge, bond to *Si (a back bond)", "note": "Its own record lists a doubt. A search for the etchant's first reaction there has a record of its own.", "r²SCAN+rVV10": -6.97, "HSE06-D3(BJ)": -6.73, "rev-vdW-DF2": -6.63, "RPBE": -6.05, "ωB97M-V": -7.07}, {"member": "1 Ge, bond to *SiH (a dimer bond)", "note": "Its own record lists a doubt. A search for the etchant's first reaction there has a record of its own. It's to the lowest product found. The first search's product gives -7.88 eV in r²SCAN+rVV10.", "r²SCAN+rVV10": -7.95, "HSE06-D3(BJ)": -7.78, "rev-vdW-DF2": -7.58, "RPBE": -6.99, "ωB97M-V": -8.08}, {"member": "2 Ge, bond to *Ge (a back bond)", "note": "Its own record lists a doubt. A search for the etchant's first reaction there has a record of its own.", "r²SCAN+rVV10": -6.27, "HSE06-D3(BJ)": -6.03, "rev-vdW-DF2": -5.98, "RPBE": -5.43, "ωB97M-V": -6.33}, {"member": "2 Ge, bond to *SiH (a dimer bond)", "note": "Its own record lists a doubt. A search for the etchant's first reaction there has a record of its own. It's to the lowest product found. The first search's product gives -7.90 eV in r²SCAN+rVV10.", "r²SCAN+rVV10": -7.97, "HSE06-D3(BJ)": -7.79, "rev-vdW-DF2": -7.59, "RPBE": -7.0, "ωB97M-V": -8.09}, {"member": "3 Ge, bond to *Ge (a back bond)", "note": "Its own record lists a doubt. A search for the etchant's first reaction there has a record of its own.", "r²SCAN+rVV10": -6.28, "HSE06-D3(BJ)": -6.04, "rev-vdW-DF2": -5.98, "RPBE": -5.44, "ωB97M-V": -6.34}, {"member": "3 Ge, bond to *GeH (a dimer bond)", "note": "Its own record lists a doubt. A search for the etchant's first reaction there has a record of its own. It's to the lowest product found. The first search's product gives -7.06 eV in r²SCAN+rVV10.", "r²SCAN+rVV10": -7.2, "HSE06-D3(BJ)": -7.01, "rev-vdW-DF2": -6.86, "RPBE": -6.28, "ωB97M-V": -7.3}, {"member": "none, bond to *Si (a back bond)", "note": "Its own record lists a doubt. A search for the etchant's first reaction there has a record of its own. It's to the lowest product found. The first search's product gives -6.92 eV in r²SCAN+rVV10.", "r²SCAN+rVV10": -7.0, "HSE06-D3(BJ)": -6.75, "rev-vdW-DF2": -6.66, "RPBE": -6.03, "ωB97M-V": -7.14}, {"member": "none, bond to *SiH (a dimer bond)", "note": "Its own record lists a doubt. A search for the etchant's first reaction there has a record of its own. It's to the lowest product found. The first search's product gives -7.86 eV in r²SCAN+rVV10.", "r²SCAN+rVV10": -7.94, "HSE06-D3(BJ)": -7.77, "rev-vdW-DF2": -7.57, "RPBE": -6.98, "ωB97M-V": -8.06}], "agreement": {"margin": 0.03, "all methods but RPBE": {"on_each_member's_sign": {"agree": 9, "disagree": 0}, "on_each_pair's_order": {"agree": 29, "disagree": 0, "too_close_to_tell": 7}}, "all methods": {"on_each_member's_sign": {"agree": 9, "disagree": 0}, "on_each_pair's_order": {"agree": 29, "disagree": 0, "too_close_to_tell": 7}}, "HSE06-D3(BJ) against r²SCAN+rVV10": {"on_each_member's_sign": {"agree": 9, "disagree": 0}, "on_each_pair's_order": {"agree": 30, "disagree": 0, "too_close_to_tell": 6}, "mean_difference": 0.212, "mean_absolute_difference_as_percent_of_the_mean_size": 3.0, "mean_absolute_difference_in_changes_between_members_as_percent_of_their_mean_size": 4.5}, "rev-vdW-DF2 against r²SCAN+rVV10": {"on_each_member's_sign": {"agree": 9, "disagree": 0}, "on_each_pair's_order": {"agree": 31, "disagree": 0, "too_close_to_tell": 5}, "mean_difference": 0.337, "mean_absolute_difference_as_percent_of_the_mean_size": 4.7, "mean_absolute_difference_in_changes_between_members_as_percent_of_their_mean_size": 4.6}, "ωB97M-V against r²SCAN+rVV10": {"on_each_member's_sign": {"agree": 9, "disagree": 0}, "on_each_pair's_order": {"agree": 29, "disagree": 0, "too_close_to_tell": 7}, "mean_difference": -0.101, "mean_absolute_difference_as_percent_of_the_mean_size": 1.4, "mean_absolute_difference_in_changes_between_members_as_percent_of_their_mean_size": 4.1}, "RPBE against r²SCAN+rVV10": {"on_each_member's_sign": {"agree": 9, "disagree": 0}, "on_each_pair's_order": {"agree": 31, "disagree": 0, "too_close_to_tell": 5}, "mean_difference": 0.914, "mean_absolute_difference_as_percent_of_the_mean_size": 12.9, "mean_absolute_difference_in_changes_between_members_as_percent_of_their_mean_size": 7.5}}}]}